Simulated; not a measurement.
{"formula": "Zn3Mn9O16", "space_group": "P-4m2", "property": "lattice thermal conductivity", "of": {"temperature_K": 600}, "method": {"name": "the phonons' Boltzmann equation with three-phonon, four-phonon and isotope scattering but none by spins, and wave-like tunnelling between branches, on forces from r²SCAN+U", "program": "The DFT code, phono3py 4.13 and FourPhonon 1.3, with our own scripts for the force constants", "known_error": "In our test of r²SCAN near 300 K on 44 crystals that are bonded in three dimensions, it lay typically 13% above single crystals' measured values and 50% above polycrystals', and one in ten was off by a factor of 2. None of those was a metal or a magnet, or held hydrogen."}, "notes": ["The crystal is taken as perfectly ordered, and any mixing of its elements on one kind of site, as in a solid solution, would usually lower the conductivity, and greatly if their masses differ widely.", "The conductivity is a mean over directions, for the perfect lattice as it is at 0 K, whether or not that survives to this temperature.", "The force constants were fitted to the forces in 50 randomly displaced supercells, with Born charges found by perturbation theory with PBEsol+U, on the crystal as relaxed in that, with a U of 3.9 eV on Mn.", "The strongest bonds set the cubic forces' share, which says little of a loosely held atom.", "The carriers' medians are weighted by the heat that each mode carries, and that of the free path needn't be the product of the other two. These medians follow whichever modes still carry the heat, so more scattering can raise them.", "Branches are counted from the lowest at each wavevector.", "The phonons' mesh has 245 wavevectors, and a listed mode's share of the heat is that of all its equivalent wavevectors together. The modes nearest Γ also stand for the longer waves that the mesh misses, so their shares, and those of the lowest frequencies, depend on the mesh.", "Tunnelling between branches is in the conductivity, and is left out of the shares of the heat and of the medians.", "An element's sites are numbered in the order in which the structure lists them.", "The heat capacity and the diffusivity too are the vibrations' alone.", "Wavevectors q are in the reciprocal axes of the conventional cell.", "The remaining notes are on the crystal's structure and ground state.", "In our tests on oxides, the gap in r²SCAN with a U missed measured ones by 0.5 eV on average, and was about as often too wide as too narrow.", "r²SCAN+U can choose the wrong magnetic order, or give one to a crystal that really has none."], "caution": "The crystal's structure or ground state is in some doubt; see the notes after the results.", "structure": {"cell": {"a": 5.735, "c": 9.323}, "sites": [["Zn", "1a", 0, 0, 0], ["Zn", "2g", 0, 0.5, 0.2489], ["Mn", "1c", 0.5, 0.5, 0.5], ["Mn", "4j", 0.2489, 0, 0.3721], ["Mn", "4k", 0.2496, 0.5, 0.8763], ["O", "4j", 0.2271, 0, 0.6207], ["O", "4j", 0.2738, 0, 0.1278], ["O", "4k", 0.2222, 0.5, 0.635], ["O", "4k", 0.2742, 0.5, 0.1204]], "relaxed_in": "r²SCAN+U (U = 1.7 eV on Mn)", "starting_structure": "a calculated one from the Materials Project"}, "values": {"conductivity_W_per_m_K": 7.4, "conductivity_by_axis_W_per_m_K": {"a": 8.8, "b": 8.8, "c": 4.7}, "isotopically_pure_conductivity_W_per_m_K": 7.4, "conductivity_in_100_nm_grains_W_per_m_K": 5.2, "conductivity_by_axis_within_one_100_nm_grain_W_per_m_K": {"a": 6.3, "b": 6.3, "c": 3.0}, "frequency_below_which_heat_is_carried_in_100_nm_grains_cm-1": {"50%": 87, "90%": 336}, "percent_of_heat_by_the_lowest_three_branches_in_100_nm_grains": 60, "lattice_thermal_diffusivity_mm2_per_s": 2.1, "isochoric_heat_capacity_MJ_per_m3_K": 3.51, "heat_carriers": {"median_free_path_nm": 42, "median_speed_km_per_s": 3.3, "median_lifetime_ps": 9.4, "percent_of_heat_capacity_that_carries_half_the_heat": 0.64}, "frequency_below_which_heat_is_carried_cm-1": {"50%": 74, "90%": 262}, "percent_of_heat_by_frequency_cm-1": {"0 to 50": 23, "50 to 100": 51, "100 to 150": 11, "150 to 200": 2, "200 to 250": 1, "250 to 300": 4, "300 to 350": 2, "350 to 400": 1, "400 to 450": 2, "over 450": 4}, "percent_of_heat_by_branch": {"1": 23, "2": 29, "3": 20, "4": 5, "5": 3, "6": 1, "7 to 84": 18}, "modes_that_carry_the_most_heat": [{"branch": 3, "at": "q = (1/7, 0, 0)", "equivalent_wavevectors": 4, "frequency_cm-1": 61, "speed_km_per_s": 6.9, "lifetime_ps": 18, "percent_of_heat": 5.5}, {"branch": 2, "at": "q = (1/7, 0, 0)", "equivalent_wavevectors": 4, "frequency_cm-1": 30, "speed_km_per_s": 3.5, "lifetime_ps": 56, "percent_of_heat": 4.6}, {"branch": 2, "at": "q = (1/7, 1/7, 1/5)", "equivalent_wavevectors": 8, "frequency_cm-1": 57, "speed_km_per_s": 4.0, "lifetime_ps": 26, "percent_of_heat": 4.0}, {"branch": 3, "at": "q = (1/7, 0, 1/5)", "equivalent_wavevectors": 8, "frequency_cm-1": 75, "speed_km_per_s": 6.5, "lifetime_ps": 8.3, "percent_of_heat": 3.7}, {"branch": 1, "at": "q = (1/7, 0, 1/5)", "equivalent_wavevectors": 8, "frequency_cm-1": 33, "speed_km_per_s": 3.0, "lifetime_ps": 37, "percent_of_heat": 3.5}, {"branch": 1, "at": "q = (1/7, 0, 0)", "equivalent_wavevectors": 4, "frequency_cm-1": 22, "speed_km_per_s": 2.8, "lifetime_ps": 63, "percent_of_heat": 3.2}, {"branch": 2, "at": "q = (2/7, 1/7, 1/5)", "equivalent_wavevectors": 16, "frequency_cm-1": 74, "speed_km_per_s": 4.1, "lifetime_ps": 11, "percent_of_heat": 3.0}, {"branch": 2, "at": "q = (1/7, 1/7, 0)", "equivalent_wavevectors": 4, "frequency_cm-1": 52, "speed_km_per_s": 4.1, "lifetime_ps": 29, "percent_of_heat": 2.7}], "heat_capacity_weighted_anharmonic_linewidth_percent_of_frequency": 3.3, "cubic_forces_at_classical_thermal_displacements_percent_of_harmonic": 23, "four_phonon_percent_of_heat_carrying_phonons_scattering": 11, "tunnelling_percent_of_conductivity": 11}, "ground_state": {"method": "r²SCAN+U", "program": "dft", "energy_above_hull_meV_per_atom": 0, "magnetic_order": "ferrimagnetic", "kind_of_order_is_decided_in_this_method": false}, "notes_on_the_results": {"notes": ["The forces are those of the ferrimagnetic state that was calculated, at 0 K. Its spins or orbitals then have less symmetry than the crystal, so the fit averages the force constants over their domains, and misses the harmonic forces by 2.1%. Heat that the spins carry is left out, and so is their scattering of phonons. That scattering would lower the lattice's part, above all where the spins are disordered. In our test at 300 K, MnF₂, MnO and MnTe, and NiO and Fe₂O₃ with a U, came out at 0.7 to 1.4 times their measured conductivities, but Cr₂O₃ at 3.4 times.", "The conductivity would be 11% higher without four-phonon scattering, and unchanged in the relaxation-time approximation.", "Our own correction for the longest sound waves, which phono3py's mesh samples poorly, gives 14% of the conductivity.", "The grains' walls are taken to scatter every phonon. The conductivity in grains includes 0.82 W/(m K) of tunnelling, which was calculated again with the walls' scattering added to the modes' widths. The values by axis within one grain include tunnelling.", "Tunnelling isn't calculated again for the mean values without four-phonon scattering and with one isotope of each element, but is held at 0.82 W/(m K).", "By the fitted force constants, the lowest optical mode at Γ is 95 cm⁻¹, moving the atoms mostly perpendicular to c, with 49% of its kinetic energy on Mn (21% on Mn2 and 14% on Mn3), 33% on Zn (23% on Zn2 and 11% on Zn1) and 18% on O; and the lowest mode of the waves that double the cell, at Z, is 57 cm⁻¹, moving the atoms mostly perpendicular to c, with 47% of its kinetic energy on Mn (37% on Mn3), 28% on Zn (14% on Zn2 and 13% on Zn1) and 25% on O (10% on O2 and 10% on O4). A mode can be low because its atoms are heavy, so these shares needn't show which atom is held most loosely.", "A separate calculation of its harmonic spectrum, by frozen waves, found no imaginary mode at its own wavevectors.", "The remaining notes are on the crystal's structure and ground state.", "The magnetic order is undecided, since most of the net moment is that of Mn spins, alone or in chains or layers, on which the other spins' couplings largely cancel, and no order was obtained that differs only in that these alternate.", "In its magnetic order, a distortion strains the crystal by up to 0.4% and shifts atoms by up to 0.01 Å, which is averaged out in the structure that is given."]}, "run_times": {"this_property": ["Drawing of randomly displaced supercells: 2 s on 4 vCPUs (AMD EPYC).", "r²SCAN+U single point, 54 runs (spin-polarised): from 21 s (112 atoms, 4 k-points) to 5.7 min (140 atoms, 12 k-points) on 16 vCPUs, summing to 95 min.", "PBEsol+U single point, 2 runs (28 atoms, 30 k-points, spin-polarised): 40 to 43 s each on 4 vCPUs (Intel Xeon).", "PBEsol+U single point (28 atoms, 128 k-points, spin-polarised): 42 s on 16 vCPUs (Intel Xeon).", "PBEsol+U search for the lowest filling of the orbitals (28 atoms, 8 k-points, spin-polarised, light settings): 32 s on 4 vCPUs (Intel Xeon).", "PBEsol+U relaxation (28 atoms, 30 k-points, spin-polarised, 5 steps): 38 s on 16 vCPUs (Intel Xeon).", "PBEsol+U single point with band energies, 2 runs (28 atoms, 128 k-points, spin-polarised): 51 s (bands at 26 k-points) and 72 s (bands at 77 k-points) on 16 vCPUs (Intel Xeon).", "PBEsol+U DFPT permittivity and Born charges with their ground state (28 atoms, 72 k-points, further k-points of its own for the field's response, spin-polarised): 5.8 min on 16 vCPUs (Intel Xeon).", "phono3py and FourPhonon, phonon Boltzmann transport with three-phonon scattering and randomly sampled four-phonon processes, after a fit of force constants to given forces (28 atoms, 245 three-phonon q-points): 4.0 min on 16 vCPUs (Intel Xeon).", "Together these used 29 vCPU-hours."]}}